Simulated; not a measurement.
{"formula": "Zn2Fe(PO4)2", "space_group": "P-1", "property": "electronic permittivity and Born charges", "method": {"name": "HSE06 perturbation theory, with the ions held, on the structure from r²SCAN+U (U = 2.5 eV on Fe), in its magnetic order", "program": "dft", "known_error": "In our tests of HSE06 on 15 magnetic insulators, beside four in which it gave no value or didn't finish, the electronic permittivity was typically 6% from the measured one, and no crystal's mean error was much over 10%, except in two compounds of Eu, whose values were 20 and 51% too high."}, "notes": ["The indices and the reflectance, at normal incidence, hold well below the gap and above the vibrations, and the polarisability is by Clausius and Mossotti's relation. A single permittivity is a mean over directions, and the single index and the reflectance follow from the mean electronic permittivity. The principal indices are listed lowest first, and the birefringence is their spread.", "Tensors have x along a and y in the plane of a and b, and a Born tensor is that of the atom at its site's listed position, with a row for each direction of the field. An element's sites are numbered in the structure's order.", "The structure's stability wasn't tested in HSE06.", "The remaining notes are on the crystal's structure and ground state.", "The crystal's structure is within 0.1 Å of space group P-3.", "In our tests on oxides, the gap in r²SCAN with a U missed measured ones by 0.5 eV on average, and was about as often too wide as too narrow.", "r²SCAN+U can choose the wrong magnetic order, or give one to a crystal that really has none.", "With a U, an order of the d orbitals can distort a crystal far more than it really does."], "caution": "The crystal's structure or ground state is in some doubt; see the notes after the results.", "structure": {"cell": {"a": 5.003, "b": 5.038, "c": 7.174, "alpha": 89.74, "beta": 89.59, "gamma": 60.46}, "sites": [["Zn", "2i", 0.3335, 0.3309, 0.7214], ["Fe", "1a", 0, 0, 0], ["P", "2i", 0.333, 0.3332, 0.2501], ["O", "2i", 0.0462, 0.3256, 0.1752], ["O", "2i", 0.327, 0.6257, 0.1753], ["O", "2i", 0.3335, 0.33, 0.459], ["O", "2i", 0.3732, 0.9501, 0.8259]], "relaxed_in": "r²SCAN+U (U = 2.5 eV on Fe)", "starting_structure": "a calculated one, made by putting other elements into a structure from the Materials Project or the Crystallography Open Database and relaxing it with the learned potential PET-OMat"}, "values": {"electronic_permittivity": 2.79, "refractive_index": 1.67, "principal_refractive_indices": [1.664, 1.672, 1.674], "birefringence": 0.011, "reflectance_below_the_gap": 0.063, "electronic_polarisability_Å3_per_formula_unit": 14.0, "electronic_permittivity_tensor": [[2.8, 0, 0], [0, 2.79, -0.01], [0, -0.01, 2.77]], "born_charges_e": [{"site": "Zn", "mean": 2.18, "tensor": [[2.12, -0.1, 0], [0.11, 2.14, -0.01], [0.01, 0, 2.27]]}, {"site": "Fe", "mean": 2.5, "tensor": [[2.59, 0.13, -0.04], [-0.1, 2.48, 0.07], [-0.06, 0.05, 2.43]]}, {"site": "P", "mean": 3.55, "tensor": [[3.56, 0.07, 0], [-0.1, 3.53, 0], [0, 0, 3.56]]}, {"site": "O1", "mean": -1.78, "tensor": [[-2.45, 0.06, -0.43], [0.1, -1.5, -0.29], [-0.4, -0.32, -1.38]]}, {"site": "O2", "mean": -1.76, "tensor": [[-1.78, -0.45, -0.02], [-0.41, -2.09, 0.49], [-0.06, 0.5, -1.39]]}, {"site": "O3", "mean": -1.66, "tensor": [[-1.05, 0.02, 0], [-0.01, -1.06, 0.01], [-0.01, 0.01, -2.87]]}, {"site": "O4", "mean": -1.79, "tensor": [[-1.7, 0.33, 0.48], [0.37, -2.27, -0.23], [0.5, -0.21, -1.4]]}]}, "ground_state": {"method": "r²SCAN+U", "program": "dft", "energy_above_hull_meV_per_atom": 5, "magnetic_order": "ferromagnetic", "kind_of_order_is_decided_in_this_method": false}, "notes_on_the_results": {"notes": ["The remaining notes are on the crystal's structure and ground state.", "The crystal's relaxation began in space group P-3 with 13 atoms in the primitive cell, and didn't keep that symmetry.", "The magnetic order is undecided, since the lowest states are too close to rank with confidence.", "The gap depends on the order: in r²SCAN+U and on the same k-points, another state, with opposed spins and no net moment, has a gap that is 0.10 eV wider."]}, "run_times": {"this_property": ["HSE06 single point (13 atoms, 18 k-points, spin-polarised): 3.0 min on 16 vCPUs (AMD EPYC).", "HSE06 DFPT permittivity and Born charges with their ground state (13 atoms, 18 k-points, further k-points of its own for the field's response, spin-polarised): 4.1 min on 16 vCPUs (AMD EPYC).", "Together these used 1.9 vCPU-hours."]}}